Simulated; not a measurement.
{"formula": "Mg3Zn3Al8", "space_group": "Immm", "property": "optical response and colour of a metal", "method": {"name": "r²SCAN", "program": "dft", "known_error": "In our tests on 21 metals, its reflectance near 633 nm missed the measured one by 4 percentage points in the median, but by 19 to 28 in copper, TiN and AuAl₂, and in an earlier test by 38 in VN."}, "notes": ["The spectrum is that of independent particles, without local fields or spin–orbit coupling. The free electrons' damping isn't calculated, but taken as 0.1 eV. The transitions between bands are smeared by 0.1 eV, and their lifetimes, which would smooth peaks and dips, are left out.", "A reflectance is a flat surface's at normal incidence, and the colour is that of its mirror reflection in daylight. They and ε are means over polarisations. The film is free-standing and has that mean ε, and the sunlight is AM1.5G. The sphere is far smaller than the wavelength, and a value for a range is a mean over photon energy.", "The lowest plasmon is taken as the first energy at which ε₁ rises through zero with an ε₂ under 2, or under 5 if that zero is sharp. The strongest peak of energy loss can lie far higher. Over 8 eV ε₁ often grazes zero, so the plasmon can be many eV wide, and another zero could have counted. Its energy hasn't been tested against measurement."], "values": {"unscreened_plasma_energy_of_free_electrons_eV": 6.48, "least_unscreened_plasma_energy_over_polarisations_eV": 5.81, "polarisation_of_plasmon_and_onset": "along a", "lowest_plasmon_eV": 14.01, "interband_onset_eV": null, "reflectance_percent": {"450 nm": 83, "550 nm": 82, "633 nm": 80, "650 nm": 79}, "permittivity_at_633_nm": {"ε1": -34, "ε2": 43}, "interband_ε2": {"0.5 eV": 111, "0.75 eV": 95, "1 eV": 70, "1.25 eV": 55, "1.5 eV": 54, "2 eV": 41, "3 eV": 11, "5 eV": 1.8}, "plasmonic_quality_−ε1/ε2_at_633_nm": 0.79, "colour_CIELAB": {"L*": 92, "a*": -1, "b*": -1, "C*": 2}, "sunlight_absorbed_by_an_opaque_piece_percent": 20, "daylight_through_a_10_nm_film_percent": 8, "width_of_hyperbolic_range_eV": 0.0, "absorption_of_a_small_sphere_in_water_um2_per_um3": {"400 to 700 nm": 4.9, "700 to 1350 nm": 2.2}, "mean_interband_ε2_from_800_to_2500_nm": 73}, "structure": {"cell": {"a": 4.204, "b": 10.143, "c": 11.575}, "sites": [["Mg", "2a", 0, 0, 0], ["Mg", "4i", 0, 0, 0.2867], ["Zn", "2d", 0.5, 0, 0.5], ["Zn", "4h", 0, 0.1605, 0.5], ["Al", "8l", 0, 0.2914, 0.1469], ["Al", "8l", 0, 0.371, 0.3664]], "relaxed_in": "r²SCAN", "starting_structure": "a guess, made by putting other elements into a known structure and scaling its cell"}, "ground_state": {"method": "r²SCAN", "program": "dft", "energy_above_hull_meV_per_atom": 102, "magnetic_order": "none"}, "notes_on_the_results": {"notes": ["The free electrons' plasma energy is 6.48 eV (7.0 along a, 6.6 along b and 5.8 along c). The plasmon is given for light polarised along a, where the crystal conducts best. That polarisation's ε₁ first rises through zero at 1.56 eV, but with an ε₂ of 42 that is too damped to count as a plasmon. The lowest zero that is sharp, or has little loss, is the plasmon at 14.01 eV.", "For light polarised along a, the ε₂ of the transitions between bands is already over 1 at 0.3 eV, the lowest energy that is looked at, so no onset is given. A clear window, in which it stays under 1 just above the plasmon, is looked for only where the plasmon lies under 5 eV.", "At 633 nm, depending on the polarisation, it reflects 75% along a, 82% along b and 81% along c, a contrast of 7 points.", "The absorption of a small sphere of it in water has no strong, clear peak between 0.5 and 5 eV, but rises to 50 μm² per μm³ by 5 eV. The sphere's plasmon needs ε₁ near −3.5 and a small ε₂.", "From 1.56 eV to 1.64 eV, ε₁ is negative for one polarisation and positive for another. But to count as hyperbolic it has to be larger in size than ε₂ in both, and no such range is 0.05 eV wide. Within that stretch it comes nearest at 1.60 eV, where ε is 0.97 + 46i along a, −36 + 58i along b and −28 + 65i along c."]}, "run_times": {"this_property": ["r²SCAN single point with independent-particle optics (14 atoms, 288 k-points, 144-point k-mesh for the optics, 121 bands, k·p interpolation between the k-points): 2.1 min on 4 vCPUs (AMD EPYC)."]}}